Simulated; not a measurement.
{"fragment": "F2", "formula": "F2", "face": "Rh(211)", "about": "Part of a network of reactions for the thermal atomic layer deposition of Rh on itself. The slab was cut from the crystal at rev-vdW-DF2's lattice (a = 3.811 Å), and is 8.4 Å thick, with its lowest 50% of atoms held. It has (111) terraces three atoms wide, between (100) steps. In rev-vdW-DF2's tests of this slab with Cl, CO and an adatom, a finer k-mesh than the energies' moved an energy of adsorption by up to 0.02 eV (1.3%), a wider cell (where the site was the same) by 0.006 eV (0.4%), and more held layers by 0.03 eV (1.7%), where the percentages are of those energies' mean size. The clean slab has no moment in rev-vdW-DF2, but r²SCAN+rVV10 has a magnetic state that is 2 meV an atom lower, which isn't used.", "method": "Plane-wave PAW DFT. rev-vdW-DF2 made the structures and vibrations, from starts that learned potentials proposed, and r²SCAN+rVV10, optB88-vdW and RPBE are single points on those structures. optB88-vdW is close kin to rev-vdW-DF2, so their agreement shows little, and RPBE has no dispersion, so it binds large fragments too weakly. A star marks what is adsorbed. Each fragment is alone in its cell on a clean face, where a film that grows is crowded and rough. Energies are electronic, with no zero-point energy unless they say so. The slab is Rh72, with its lowest 36 atoms held, in a cell of 1.07 nm² by 25 Å, with a dipole correction. Its k-mesh is 2×2 shifted for structures and 3×3 for energies, which are extrapolated from a Gaussian smearing of 0.2 eV. Each energy had a search for lower electronic states. rev-vdW-DF2's also tested for a magnet, and the other methods have spin only where it found one. Free molecules and solids were relaxed in rev-vdW-DF2 too, in cells and meshes of their own, and each method has one cutoff for them and the slab. Atoms count as bonded within 1.22 times the sum of their covalent radii plus 0.1 Å, and hollows of different stacking aren't told apart. Wavenumbers are with the slab held still, so by the reduced mass the stretch of a bond to one of its atoms is too low, by up to about half where that atom is much the lighter.", "search": "The learned potential PET-MAD relaxed 40 starts, which were made by docking it at random sites. Another learned potential relaxed 48 more starts. DFT relaxed 4 of the proposed structures.", "known_errors": ["Against 9 binding energies of H, O and small molecules on Ru, Rh and Ir, derived from measurements, the mean absolute error was 0.33 eV (29% of the mean size) in rev-vdW-DF2, 0.49 (43%) in r²SCAN+rVV10, 0.33 (29%) in optB88-vdW and 0.29 (25%) in RPBE. In rev-vdW-DF2, all of them were too strong. RPBE's error is mostly that of NH₃ and two alkanes, which it binds too weakly or not at all. In rev-vdW-DF2, 7 differences between them of over 0.2 eV (0.61 on average) were 25% off, and 100% had the right sign. So rev-vdW-DF2 missed our pass mark (0.2 eV and 25%, with differences under 50% off and 85% right in sign). Trends between faces are barely tested. No measured case had a halogen, a precursor or a large ligand, or was on Mo or a compound.", "A random 75 early fragments were searched again, about three times as hard and from another seed. In rev-vdW-DF2 that found a state over 0.1 eV lower (3% of a mean formation energy) in 6 of them, by at most 0.8 eV. The larger ones among them had had about 50 to 65 starts on PET-MAD, where later ones have 112."], "first_starts_that_became_something_else_on_PET-MAD": {"2 F*": 40}, "outcome": "No minimum was found in which it stays whole. In rev-vdW-DF2 the lowest of its starts relaxed to 2 F*.", "run_times": ["a search for a fragment's poses with the learned potential PET-MAD (74 atoms): 186 s on 16 vCPUs (Intel Xeon).", "relaxations with a learned potential, and not DFT (74 atoms): 8 s on one shared H100.", "rev-vdW-DF2 relaxation of a slab, 5 runs (72 to 74 atoms): 34 to 298 s each on 16 vCPUs (AMD EPYC, Intel Xeon).", "rev-vdW-DF2 single point on a slab, with a search for lower electronic states, 2 runs (72 atoms): 25 to 363 s each on 16 vCPUs (AMD EPYC).", "r²SCAN+rVV10 single point on a slab, with a search for lower electronic states (72 atoms): 122 s on 16 vCPUs (AMD EPYC).", "optB88-vdW single point on a slab, with a search for lower electronic states (72 atoms): 38 s on 16 vCPUs (AMD EPYC).", "RPBE single point on a slab, with a search for lower electronic states (72 atoms): 29 s on 16 vCPUs (AMD EPYC)."]}